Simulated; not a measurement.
{"formula": "RbNaS", "space_group": "P4/nmm", "property": "point defect", "of": {"defect": "interstitial H"}, "method": {"name": "r²SCAN+rVV10 supercell at one k-point, searched from several starting structures in PBEsol, corrected for its size, and set against HSE06's band edges", "program": "VASP 6.6.1, with our DFT code for the band edges and the permittivity, and pydefect 0.10.1 for the correction"}, "notes": ["Charges from +1 to −1 were calculated, in a supercell of 48 atoms whose images lie 12.0 Å apart. There, at one mean-value k-point, away from Γ, VASP relaxed ten defect structures with PBEsol, and then, with r²SCAN+rVV10, the best at each charge that the defect held. A relaxation stops, often at its first step in the second functional, once it is predicted to gain under 4 meV more in the first or 8 meV in the second, and that gain is counted. One that runs out of steps may have up to 50 meV left. The size correction (after Kumagai and Oba) uses a static permittivity of 6.9 to 7.6 by axis.", "Only its likeliest places were calculated, so a lower one may have been missed. Only the nearest neighbours are listed, so longer bonds may be left out. HSE06 often makes so wide a gap too narrow, by a few tenths of an eV or, in the widest, by over 2 eV, so levels may lie further from one edge or both than is given, and one just inside the true gap may be missed. The edges' error also passes into the formation energies of charged states, and of those with a shallow or localised carrier.", "The remaining notes are on the crystal's structure and ground state.", "The gap in r²SCAN+rVV10 is typically 20 to 30% too narrow, by our tests."], "caution": "Some of these results are doubtful; see the notes after them.", "structure": {"origin_choice": 2, "cell": {"a": 4.664, "c": 7.508}, "sites": [["Rb", "2c", 0.25, 0.25, 0.3509], ["Na", "2a", 0.75, 0.25, 0], ["S", "2c", 0.25, 0.25, 0.7943]], "relaxed_in": "r²SCAN+rVV10", "starting_structure": "a measured one from the Crystallography Open Database"}, "values": {"host_band_gap_eV": 3.46, "stable_charges": [1, 0, -1], "transition_levels": [{"charges": "+1/0", "above_valence_band_eV": 2.0, "below_conduction_band_eV": 1.46, "kind": "electron localised at the defect"}, {"charges": "0/-1", "above_valence_band_eV": null, "below_conduction_band_eV": null}], "formation_energy_with_fermi_level_at_valence_band_top_eV": {"+1": -0.2, "0": 1.8, "-1": 4.5}, "formation_energy_with_fermi_level_in_mid_gap_eV": 1.53, "growth_for_these_energies": {"favours_the_defect": "most", "chemical_potentials_from_elements_at_0_K_eV": {"H": -0.71}, "in_equilibrium_with": ["H₂ gas at 1000 K and 1 bar"]}, "unpaired_electrons": {"+1": 0, "0": 1, "-1": 0}, "capture_of_a_carrier": {"charge_before": 0, "captures": "hole", "zero_phonon_line_eV": 2.0, "relaxation_energy_eV": 1.54, "mean_phonon_energy_meV": 143, "huang_rhys_factor": null, "classical_barrier_to_nonradiative_capture_eV": 0.03, "emission_peak_if_radiative_eV": null, "emission_width_at_300_K_eV": null}}, "ground_state": {"method": "r²SCAN+rVV10", "program": "our DFT code", "energy_above_hull_meV_per_atom": 0, "magnetic_order": "none"}, "notes_on_the_results": {"notes": ["Aligned by the mean electrostatic potential, HSE06's valence-band top lies 0.41 eV below r²SCAN+rVV10's, and its conduction-band bottom 0.08 eV above r²SCAN+rVV10's, whose gap is 2.98 eV with the supercell's settings. Unless it is said below, a deep level stays put while those edges move, so its depth changes by that edge's shift.", "At the level (+1/0) the electron is localised in an antibonding orbital around one S (one with 1 H, 4 Na and 5 Rb neighbours). Its energy is taken from the orbital that it fills, in the distorted cell with that orbital empty, since r²SCAN would spread it out, and moves with the conduction-band bottom from r²SCAN to HSE06. The level (0/−1) isn't settled, since if the localised electron comes out too deep, it comes out too near the conduction band. The crossing (+1/−1) doesn't depend on that, and lies 2.35 eV above the valence-band top.", "At a charge of +1, it has 1 S at 1.36 Å. At a charge of −1, it has 4 Rb at 2.52 Å. At a charge of 0 the defect has the localised electron. 42% of its orbital is on one S, with 26% on one H nearby. The S's bond to H, of 1.36 Å, lengthens by 0.37 Å, its 4 bonds to Na, of 2.92 to 3.00 Å, shorten by between 0.11 and 0.18 Å, and its 5 bonds to Rb, of 3.45 to 3.68 Å, change by between −0.09 and +0.01 Å.", "At a charge of 0 the defect can capture a hole from the valence-band top, which frees 2.00 eV. The atoms then move, by 3.0 amu^½ Å in mass-weighted distance, and give 1.54 eV to phonons, so the emission peaks at 0.46 eV. Of that relaxation, 0.26 eV is the correction for the cell's size, mostly for the ions' polarisation beyond it. The motion and its forces are only those within the cell. By the forces that set off that motion, the phonons' mean energy is 143 meV, and so the Huang–Rhys factor is 11. That makes the band 1.11 eV wide at half its height in the cold, and 1.11 eV at 300 K. The two states' parabolas cross 0.03 eV up, which is the classical barrier to capture without light. Any error in HSE06's gap passes into these energies. Stiff modes rule the phonons' mean energy, and far softer ones the atoms' motion, so that Huang–Rhys factor can't be trusted. By these energies so much of what the capture frees goes to phonons that it would hardly give light, so its peak and width are only for information. The hole is taken from its band's edge, though by this method it first traps itself in this crystal, by 0.19 eV, which would lower the zero-phonon line by as much. In our tests in GaN, this method's emission peaks were 0.15 to 0.9 eV too low.", "These numbers aren't settled, and are only for information. Counted from the valence-band top, the runs put the level (0/−1) at 2.70 eV.", "H₂ is taken as no richer than at 1000 K and 1 bar, and all else is at 0 K. Steam and hydrogen's other gaseous compounds are counted only as solids at 0 K, so in a crystal that hydrogen reduces easily the true formation energy is higher. With the Fermi level less than 0.20 eV above the valence-band top its energy is below zero, so it would form until it had pushed the Fermi level back.", "The remaining notes are on the crystal's structure and ground state.", "Learned potentials relaxed some other structures of this formula and put them higher, and DFT didn't calculate them, so one may still be lower."], "on_the_method": {"known_error": "This sort of defect wasn't checked systematically, but donors' levels deeper than 0.1 eV were 0.4 eV from measured ones on average, and anion vacancies' 0.6 eV; formation energies were 0.5 eV off for Schottky and Frenkel pairs, nearly all in halides, and a like calculation of neutral oxygen vacancies was 0.8 eV off."}}, "run_times": {"this_property": ["Our DFT code, r²SCAN single point, 2 runs (6 atoms): 6 s (75 k-points) and 9 s (256 k-points) on 4 vCPUs (AMD EPYC).", "Our DFT code, r²SCAN single point with band energies, 3 runs (6 atoms, 75 k-points): from 4 s (bands at 5 k-points) to 10 s (bands at 63 k-points) on 4 vCPUs (AMD EPYC), summing to 22 s.", "Our DFT code, HSE06 single point (6 atoms, 32 k-points): 8 s on 16 vCPUs (Intel Xeon).", "Our DFT code, r²SCAN single point with band energies (6 atoms, 128 k-points, bands at 4 k-points): 5 s on 4 vCPUs (Intel Xeon).", "Our DFT code, r²SCAN DFPT Γ-point phonons, permittivity and Born charges with their ground state (6 atoms, 75 k-points, further k-points of its own for the field's response): 22 s on 4 vCPUs (Intel Xeon).", "pydefect, finite-size charge corrections, 14 runs: 2 to 4 s each on 4 vCPUs (AMD EPYC), summing to 41 s.", "Its runs, timed or not, include those on the perfect crystal, and any on an element, but not those behind its hull of competing phases."]}}